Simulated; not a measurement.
{"formula": "FrCoFeF6", "space_group": "Imma", "property": "relaxed structure and formation energy", "method": {"name": "r²SCAN+U (U = 2.3 eV on Co and 2.5 eV on Fe)", "program": "dft", "known_error": "On oxides and halides with a U in our tests, it missed measured formation enthalpies by 0.03 eV per atom and volumes by 1% on average."}, "notes": ["DFT took every step of the relaxation. No distortion of lower symmetry was looked for, except any that an order of spins or orbitals brings, so the crystal may be unstable against one.", "The values with spin–orbit coupling rest on a further run, with no atom moved and the spins started along c. All the others leave it out.", "The hull is built from a list of measured and predicted phases of these elements, in the same method. Most of those were relaxed by a learned potential and then loosely by DFT, which in a few left the potential's cell as it was.", "The energies of the metals with a U, and of O₂, F₂ and Cl₂, each have a shift that is fitted to measured formation enthalpies.", "In our tests on fluorides of Cr and Co, the method favoured the metal's higher valence by about 0.2 eV per metal atom, which bears on the energy above the hull.", "A label such as F1 counts that element's sites, in the structure's order.", "The formation energy is relative to bcc Fr (a calculated form, as the solid has never been made), Co's fitted energy, Fe's fitted energy and F₂'s fitted energy.", "Our list of phases has no other structure of this formula, so none was compared.", "Nearly all the compounds of Fr from which the hull is built are copies of like elements' compounds, so a missing competing phase is likelier than usual.", "Francium has no stable isotope, so this crystal is radioactive.", "In our tests on five chlorides and bromides, the gap in r²SCAN with a U was up to 1.5 eV too narrow. We have tested no fluoride, whose gap may be several eV too narrow.", "r²SCAN+U can choose the wrong magnetic order, or give one to a crystal that really has none."], "caution": "Some of these results are doubtful; see the notes after them.", "structure": {"cell": {"a": 7.374, "b": 7.425, "c": 10.572}, "sites": [["Fr", "4e", 0, 0.25, 0.6182], ["Co", "4c", 0.25, 0.25, 0.25], ["Fe", "4a", 0, 0, 0], ["F", "4e", 0, 0.25, 0.3218], ["F", "4e", 0, 0.25, 0.9356], ["F", "16j", 0.1864, 0.0542, 0.1209]], "relaxed_in": "r²SCAN+U (U = 2.3 eV on Co and 2.5 eV on Fe)", "before_relaxation": {"source": "a guess, made by putting other elements into another crystal's structure, with its cell estimated from like compounds, by learned potentials and a fit to DFT's volumes", "space_group": "Imma", "cell": {"a": 7.315, "b": 7.476, "c": 10.492}, "sites": [["Fr", "4e", 0, 0.25, 0.6182], ["Co", "4c", 0.25, 0.25, 0.25], ["Fe", "4a", 0, 0, 0], ["F", "4e", 0, 0.25, 0.3222], ["F", "4e", 0, 0.25, 0.9339], ["F", "16j", 0.1923, 0.0536, 0.123]]}}, "values": {"formation_energy_eV_per_atom": -2.686, "energy_above_hull_meV_per_atom": 0, "band_gap_eV": 1.64, "gap_is_direct": false, "least_direct_gap_eV": 2.12, "density_g_per_cm3": 5.18, "volume_Å3_per_atom": 16.08, "magnetic_order": "ferrimagnetic", "kind_of_order_is_decided_in_this_method": true, "net_moment_μB_per_formula_unit": 2.0, "formation_energy_with_spin_orbit_eV_per_atom": -2.685, "band_gap_with_spin_orbit_eV": 1.63, "dimensions_of_bonding": 3, "is_polar": false, "nearest_neighbours_Å": {"Fe–F": 1.92, "Co–F": 1.99, "Fr–F": 3.13}, "neighbours": {"Fr": "18 F at 3.13 to 3.82 Å", "Co": "6 F (2 at 1.99 and 4 at 2.05 Å) [CoF₆ octahedron]", "Fe": "6 F (4 at 1.92 and 2 at 1.98 Å) [FeF₆ octahedron]", "F1": "2 Co at 1.99 Å (135° apart) and 3 Fr (1 at 3.13 and 2 at 3.77 Å)", "F2": "2 Fe at 1.98 Å (140° apart) and 1 Fr at 3.36 Å", "F3": "1 Fe at 1.92 Å, 1 Co at 2.05 Å (Fe–F–Co 139°) and 1 Fr at 3.23 Å"}, "shortest_distances_of_other_pairs_Å": {"Co–Co": 3.69, "Fe–Fe": 3.71, "Co–Fe": 3.72}, "lowest_mixture_of_other_formulas": [{"formula": "FrFeF4", "space_group": "P4/nmm", "share_of_atoms": 0.667, "formation_energy_eV_per_atom": -2.814, "structure_is_by_analogy": true}, {"formula": "CoF2", "space_group": "P4_2/mnm", "share_of_atoms": 0.333, "formation_energy_eV_per_atom": -2.363, "structure_is_from": "the Materials Project"}], "energy_above_that_mixture_meV_per_atom": -22}, "notes_on_the_results": {"notes": ["Through its 6 F, Co shares corners with 2 Co (Co–F–Co 135°) and 4 Fe. Through its 6 F, Fe shares corners with 4 Co and 2 Fe (Fe–F–Fe 140°). That count leaves out Fr.", "The relaxed crystal is itself among the listed phases, one built by analogy with a form of CsCoFeF₆.", "Occupations of the d shells' natural orbitals, out of 1 for each spin, with U = 2.3 eV on Co and 2.5 eV on Fe: Co, majority 1.00 × 3, 0.99 × 2 and minority 1.00 × 2, 0.09, 0.08, 0.03; Fe, majority 0.99 × 5 and minority 0.22, 0.18, 0.09, 0.08, 0.07.", "The electrons with a U may settle in several states, and this is the lowest that a search found in this cell.", "The band gap runs from the top of the valence bands at Γ in the majority spin to the bottom of the conduction bands at the zone-boundary point k = (0, 0, 1) in the other. The least direct gap within one spin lies at the zone-boundary point k = (0, 0, 1). Here k is in the reciprocal axes of the conventional cell."]}, "run_times": {"relaxation_and_ground_state": ["r²SCAN+U single point, 16 runs: from 23 s (18 atoms, 16 k-points, spin-polarised, light settings) to 8.0 min (18 atoms, 45 k-points, spin-polarised) on 4 vCPUs (Intel Xeon), summing to 22 min.", "r²SCAN+U single point, 5 runs (spin-polarised): from 29 s (36 atoms, 16 k-points, light settings) to 9.5 min (36 atoms, 64 k-points) on 16 vCPUs (Intel Xeon), summing to 12 min.", "r²SCAN+U search for the lowest filling of the orbitals, 3 runs (18 atoms, 2×2×2 k-mesh, spin-polarised, light settings): 20 s to 9.7 min each on 4 vCPUs (Intel Xeon), summing to 12 min.", "r²SCAN+U relaxation, 4 runs (spin-polarised): from 42 s (18 atoms, 3×3×3 k-mesh, 5 steps) to 6.0 min (36 atoms, 18 k-points, 5 steps) on 16 vCPUs (Intel Xeon), summing to 12 min.", "r²SCAN+U single point with band energies, 2 runs (18 atoms, 128 k-points, spin-polarised): 53 s (bands at 63 k-points) and 60 s (bands at 31 k-points) on 16 vCPUs (Intel Xeon).", "r²SCAN+U single point with band energies (18 atoms, 3×3×3 k-mesh, bands at 13 k-points, spin-polarised): 54 s on 4 vCPUs (Intel Xeon).", "r²SCAN+U+SOC single point with band energies (18 atoms, 3×3×3 k-mesh, bands at 13 k-points): 3.1 min on 16 vCPUs (Intel Xeon).", "Together these used 9.9 vCPU-hours."]}}